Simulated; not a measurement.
{"formula": "C15H16F3NO4", "space_group": "P-1", "property": "band gap", "method": {"name": "HSE06, without phonons or spin–orbit coupling, but for the values that name the coupling", "program": "dft", "known_error": ""}, "notes": ["Coordinates of k are in the reciprocal axes of the conventional cell."], "structure": {"cell": {"a": 7.454, "b": 10.017, "c": 10.353, "alpha": 94.14, "beta": 109.81, "gamma": 98.08}, "sites": [["C", "2i", 0.0664, 0.1724, 0.0616], ["C", "2i", 0.1181, 0.3248, 0.0756], ["C", "2i", 0.1081, 0.8711, 0.4448], ["C", "2i", 0.136, 0.9696, 0.3625], ["C", "2i", 0.2068, 0.8965, 0.5866], ["C", "2i", 0.2329, 0.4845, 0.498], ["C", "2i", 0.2483, 0.4901, 0.7323], ["C", "2i", 0.253, 0.5067, 0.257], ["C", "2i", 0.2629, 0.091, 0.4196], ["C", "2i", 0.3028, 0.5588, 0.4021], ["C", "2i", 0.3361, 0.0175, 0.6457], ["C", "2i", 0.3035, 0.5989, 0.8538], ["C", "2i", 0.368, 0.1155, 0.5614], ["C", "2i", 0.4304, 0.0454, 0.7996], ["C", "2i", 0.4251, 0.6823, 0.4532], ["H", "2i", -0.0044, 0.3705, 0.0175], ["H", "2i", -0.0123, 0.8683, 0.0476], ["H", "2i", 0.0065, 0.777, 0.4021], ["H", "2i", 0.0474, 0.8583, 0.8969], ["H", "2i", 0.054, 0.9539, 0.2524], ["H", "2i", 0.0922, 0.4548, 0.688], ["H", "2i", 0.1925, 0.1273, 0.1139], ["H", "2i", 0.1804, 0.8215, 0.6512], ["H", "2i", 0.2383, 0.3567, 0.0408], ["H", "2i", 0.2213, 0.6808, 0.8255], ["H", "2i", 0.273, 0.1695, 0.3547], ["H", "2i", 0.3197, 0.4026, 0.7599], ["H", "2i", 0.2739, 0.5575, 0.9405], ["H", "2i", 0.4451, 0.7336, 0.2765], ["H", "2i", 0.4663, 0.7168, 0.5622], ["H", "2i", 0.4576, 0.6416, 0.8889], ["O", "2i", 0.1176, 0.3785, 0.4676], ["O", "2i", 0.1748, 0.3751, 0.2213], ["O", "2i", 0.2845, 0.5781, 0.1722], ["O", "2i", 0.3119, 0.5495, 0.6288], ["N", "2i", 0.501, 0.236, 0.6193], ["F", "2i", 0.3905, 0.9392, 0.863], ["F", "2i", 0.3708, 0.1524, 0.8525], ["F", "2i", 0.3742, 0.9211, 0.1573]], "relaxed_in": "r²SCAN+rVV10", "starting_structure": "a measured one from the Crystallography Open Database"}, "values": {"band_gap_eV": 3.43, "gap_type": "indirect, but nearly direct", "valence_top_at": "zone-boundary point k = (0.5, 0, 0)", "conduction_bottom_at": "zone-boundary point k = (0.5, 0, −0.5)", "least_direct_gap_eV": 3.45, "least_direct_gap_at": "zone-boundary point k = (0.5, 0, −0.5)", "band_gap_with_spin_orbit_eV": 3.43}, "ground_state": {"method": "r²SCAN+rVV10", "program": "dft", "energy_above_hull_meV_per_atom": 239, "band_gap_eV": 2.72, "magnetic_order": "none"}, "notes_on_the_results": {"notes": ["Spin–orbit coupling doesn't change the gap in r²SCAN on this structure, and so is taken not to change HSE06's.", "The remaining notes are on the crystal's structure and ground state.", "Its volume ends 7% smaller than in the measured structure from which it began. The calculation leaves out thermal and zero-point expansion."]}, "run_times": {"this_property": ["HSE06 single point with band energies (78 atoms, 12 k-points, bands at 6 k-points): 63 s on 32 vCPUs (Intel Xeon).", "r²SCAN single point, 2 runs (78 atoms): 12 s (12 k-points) and 16 s (60 k-points) on 16 vCPUs.", "r²SCAN single point with band energies, 3 runs (78 atoms, 12 k-points): from 15 s (bands at 59 k-points) to 75 s (bands at 78 k-points) on 16 vCPUs, summing to 2.3 min.", "r²SCAN+SOC single point with band energies (78 atoms, 12 k-points, with a search for the band edges over many further k-points): 26 s on 16 vCPUs (AMD EPYC).", "Together these used 85 vCPU-minutes.", "Of these, the runs added for a study of the band edges with spin–orbit coupling (methods run: r²SCAN, r²SCAN+SOC) used 51 vCPU-minutes.", "A calculation may also rest on runs that weren't added for it."]}}